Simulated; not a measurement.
{"formula": "GdIrIn", "space_group": "P-62m", "property": "plasma frequency and Fermi velocity", "method": {"name": "r²SCAN", "program": "The DFT code and BoltzTraP2 26.3.1", "known_error": "In our tests on 28 metals, its plasma frequencies missed the measured ones by 13% in the median and were mostly too high, most of all in the magnets Fe and FeSn, at 1.7 and 2.6 times the measured."}, "notes": ["BoltzTraP2 interpolated the bands from 1802 irreducible k-points. The sums over the Fermi surface are at 300 K, without spin–orbit coupling. The plasma frequency is Drude's, unscreened. All electrons are taken to have one mean free path λ, which isn't calculated. Correlations that make electrons heavier are left out.", "These are the figures of the magnetic order that is given, and can change much with that order.", "The remaining notes are on the crystal's structure and ground state.", "A non-collinear magnetic order, of which none was calculated, may be lower.", "r²SCAN can choose the wrong magnetic order in a metal."], "caution": "The crystal's structure or ground state is in some doubt; see the notes after the results.", "structure": {"cell": {"a": 7.487, "c": 3.995}, "sites": [["Gd", "3f", 0.4082, 0, 0], ["Ir", "1a", 0, 0, 0], ["Ir", "2d", "1/3", "2/3", 0.5], ["In", "3g", 0.7461, 0, 0.5]], "relaxed_in": "r²SCAN", "starting_structure": "a calculated one from the Materials Project"}, "values": {"plasma_frequency_eV": 2.47, "rms_fermi_velocity_1e5_m_per_s": 2.87, "resistivity_times_mean_free_path_1e-16_ohm_m2": 25.6, "lowest_plasma_frequency_eV": 2.05, "highest_plasma_frequency_eV": 3.16, "resistivity_times_mean_free_path_along_best_axis_1e-16_ohm_m2": 16.5, "resistivity_times_mean_free_path_along_worst_axis_1e-16_ohm_m2": 35.3}, "ground_state": {"method": "r²SCAN", "program": "dft", "energy_above_hull_meV_per_atom": 0, "magnetic_order": "antiferromagnetic", "kind_of_order_is_decided_in_this_method": false}, "notes_on_the_results": {"notes": ["The plasma frequency is 2.05 eV in the ab plane and 3.16 along c, with a root mean square of 2.47. On their own k-mesh, these sums have 0.61 states per eV and atom at the Fermi level.", "The resistivity times λ is 35.3 × 10⁻¹⁶ Ω m² in the ab plane and 16.5 along c, with a harmonic mean of 25.6.", "The remaining notes are on the crystal's structure and ground state.", "The magnetic order is undecided, since the lowest states are too close to rank with confidence."]}, "run_times": {"this_property": ["r²SCAN single point with band energies, 15 runs (18 atoms, 288 k-points, spin-polarised): from 1.8 min (bands at 40 k-points) to 5.2 min (bands at 320 k-points) on 16 vCPUs (AMD EPYC), summing to 59 min.", "BoltzTraP2, band interpolation and Boltzmann transport, 5 runs (18 atoms): from 5 s (18 bands, 258 irreducible k-points) to 22 s (18 bands, 1,802 irreducible k-points) on 4 vCPUs, summing to 47 s.", "Together these used 16 vCPU-hours."]}}